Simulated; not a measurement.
{"formula": "CsC10", "space_group": "Im-3", "property": "orbital make-up of the electronic states", "method": {"name": "r²SCAN, with Löwdin's projections of the states", "program": "our DFT code", "known_error": "In our tests on 61 crystals, our DFT code and VASP agreed within 0.05 eV on a centre and 1 point on a share nine times in ten, but another choice of orbitals often changes a share by 10 to 60% of itself, and typically moves a centre by 0.1 eV, or by 0.3 for an early metal's d and 0.7 for a metal's p."}, "notes": ["Our DFT code projects the states on free atoms' orbitals, made orthogonal by Löwdin's method, and our own script averages over energy, so counts and shares are approximate.", "A shell's centre is the mean energy of the middle 80% of its filled states, over all its element's atoms, and its marks are the means around their 10% and 90% points. Its count includes its share of the bonds, so a formally empty shell has one too.", "Energies are from the valence-band top, and states are counted down to −17 eV. A shell may have gaps between its marks, so its centre is a mean and needn't be a level. Weight in a distant band can pull a mark far out, and the centre too.", "The shares of the highest filled and the lowest empty state are means over any states that are degenerate with them. Those within 0.3 eV can differ, since a flatter band nearby can outweigh that state.", "The rest of the states lies in shells that aren't named, such as most elements' outer s, or in no orbital, as between the atoms. Most metals' empty p shells aren't projected on, so their neighbours' counts and shares take in part of that weight.", "The empty d shell of Cs isn't projected on, so the other atoms' shares take in part of that weight.", "These states are calculated without spin–orbit coupling, which would split Cs 5p."], "structure": {"cell": {"a": 11.861}, "sites": [["Cs", "12e", 0.2222, 0, 0.5], ["C", "24g", 0, 0.06, 0.2937], ["C", "48h", 0.0607, 0.2185, 0.1949], ["C", "48h", 0.0984, 0.1206, 0.2559]], "relaxed_in": "r²SCAN", "starting_structure": "a measured one from the Crystallography Open Database"}, "values": {"filled_shells": {"Cs 5p": {"electrons_per_atom": 6.0, "centre_eV": -9.92, "lower_mark_eV": -10.3, "upper_mark_eV": -9.3}, "C 2p": {"electrons_per_atom": 2.9, "centre_eV": -6.81, "lower_mark_eV": -13.2, "upper_mark_eV": -2.3}}, "shares_within_0.3_eV_of_the_valence_band_top_percent": {"C 2p": 93, "the rest": 7}, "shares_within_0.3_eV_of_the_conduction_band_bottom_percent": {"C 2p": 91, "the rest": 9}, "shares_of_the_highest_filled_state_percent": {"C 2p": 94, "the rest": 6}, "shares_of_the_lowest_empty_state_percent": {"C 2p": 88, "the rest": 12}}, "ground_state": {"method": "r²SCAN", "program": "our DFT code", "energy_above_hull_meV_per_atom": 249, "magnetic_order": "none"}, "notes_on_the_results": {"notes": ["The highest energy at which Cs 5p holds most of the states is −9.43 eV, and the next band begins 0.10 eV above that.", "The remaining notes are on the crystal's structure and ground state.", "At its size, the gap in r²SCAN is typically 20 to 40% too narrow, by our tests, and can be under half the real one."]}, "run_times": {"this_property": ["Our DFT code, r²SCAN single point with density of states (66 atoms, 4×4×4 k-mesh, 7×7×7 k-mesh for the density of states): 84 s on 16 vCPUs (Intel Xeon)."]}}